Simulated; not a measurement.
{"formula": "La4Rh", "space_group": "I4_1/amd", "property": "orbital make-up of the electronic states", "method": {"name": "r²SCAN, with Löwdin's projections of the states", "program": "our DFT code", "known_error": "In our tests on 61 crystals, our DFT code and VASP agreed within 0.05 eV on a centre and 1 point on a share nine times in ten, but another choice of orbitals often changes a share by 10 to 60% of itself, and typically moves a centre by 0.1 eV, or by 0.3 for an early metal's d and 0.7 for a metal's p."}, "notes": ["Our DFT code projects the states on free atoms' orbitals, made orthogonal by Löwdin's method, and our own script averages over energy, so counts and shares are approximate.", "A shell's centre is the mean energy of the middle 80% of its filled states, over all its element's atoms, and its marks are the means around their 10% and 90% points. Its count includes its share of the bonds, so a formally empty shell has one too.", "Energies are from the Fermi level, and states are counted down to −12 eV, or −17 for La 5d. A shell may have gaps between its marks, so its centre is a mean and needn't be a level. Weight in a distant band can pull a mark far out, and the centre too.", "Densities of states are of both spins, and are converged to about 5%, except beside narrow peaks and in dips. Those at the Fermi level are averaged over about 0.1 eV, so beside a steep edge they take in its tail.", "The rest of the states lies in shells that aren't named, such as most elements' outer s, or in no orbital, as between the atoms. Most metals' empty p shells aren't projected on, so their neighbours' counts and shares take in part of that weight.", "The d shell of La is wide enough to take in part of the neighbours' states, so its weight in the filled states and at the Fermi level can be too high.", "The f shell of La is empty in the free atom, so its count is mixed in from other states, and its weight in the filled states and at the Fermi level depends much on the projection."], "caution": "The crystal's structure or ground state is in some doubt; see the notes after the results.", "values": {"filled_shells": {"La 5d": {"electrons_per_atom": 2.1, "centre_eV": -1.23, "lower_mark_eV": -3.1, "upper_mark_eV": -0.2}, "La 4f": {"electrons_per_atom": 0.1, "centre_eV": -1.55, "lower_mark_eV": -3.2, "upper_mark_eV": -0.1}, "Rh 4d": {"electrons_per_atom": 8.2, "centre_eV": -3.04, "lower_mark_eV": -3.4, "upper_mark_eV": -2.4}}, "states_at_the_fermi_level_per_eV_per_atom": 0.91, "mean_states_per_eV_per_atom_in_ranges_from_the_fermi_level": {"−1.5 to 0 eV": 1.09, "−0.3 to 0 eV": 1.14, "0 to 0.3 eV": 0.87, "0 to 1.5 eV": 1.58}, "shares_at_the_fermi_level_percent": {"La 5d": 78, "La 4f": 8, "Rh 4d": 3, "the rest": 11}, "states_at_the_fermi_level_per_eV_per_atom_of_its_element": {"La 5d": 0.89, "La 4f": 0.09, "Rh 4d": 0.13}}, "structure": {"origin_choice": 2, "cell": {"a": 8.901, "c": 8.823}, "sites": [["La", "16h", 0, 0.046, 0.2096], ["Rh", "4a", 0, 0.75, 0.125]], "relaxed_in": "r²SCAN", "starting_structure": "a calculated one, made by putting other elements into a structure from the Materials Project or the Crystallography Open Database and relaxing it with the learned potential PET-OMat"}, "ground_state": {"method": "r²SCAN", "program": "our DFT code", "energy_above_hull_meV_per_atom": 0, "magnetic_order": "ferromagnetic", "kind_of_order_is_decided_in_this_method": false}, "notes_on_the_results": {"notes": ["Within 1.5 eV of the Fermi level the density of states, per eV and atom and averaged over about 0.1 eV, is highest (2.07) at the upper end of that range. Within 1.5 eV of the Fermi level it is lowest (0.51) at the lower end of that range.", "The remaining notes are on the crystal's structure and ground state.", "The magnetic order is undecided, since a rougher run with opposed spins, which are slight within the atomic spheres, ended near or below parallel spins and wasn't followed up. DFT often gives a metal weak moments that the real one lacks, so this one's may not be real."]}, "run_times": {"this_property": ["Our DFT code, r²SCAN single point with density of states (10 atoms, 6×6×6 k-mesh, 11×11×11 k-mesh for the density of states, spin-polarised): 69 s on 16 vCPUs (AMD EPYC)."]}}